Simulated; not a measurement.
{"formula": "Y2Pd9Te", "space_group": "P4/mmm", "property": "relaxed structure and formation energy", "method": {"name": "r²SCAN", "program": "dft", "known_error": "On alloys and other crystals with few anions or none in our tests, it missed measured formation enthalpies by 0.05 eV per atom and volumes by 1.5% on average. Its competing phases and elements may have used any of our builds. Put on one zero, their energies agreed within 0.13 meV per atom in nine of ten, but about one magnetic run in fifty ended in another state."}, "notes": ["A learned potential took the relaxation's first steps, and DFT finished it. No distortion of lower symmetry was looked for, except any that an order of spins or orbitals brings, so the crystal may be unstable against one.", "The values with spin–orbit coupling rest on a further run, with no atom moved. All the others leave it out.", "The hull is built from a list of measured and predicted phases of these elements, in the same method. Most of those were relaxed by a learned potential and then loosely by DFT, which in a few left the potential's cell as it was.", "In our tests the cohesive energies of 22 transition metals missed by 0.4 eV per atom on average, and a compound carries its elements' errors in proportion.", "The states at the Fermi level are averaged over about 0.1 eV.", "A label such as Pd1 counts that element's sites, in the structure's order.", "The formation energy is relative to hcp Y (ferromagnetic in r²SCAN, unlike the real metal; the moments lower that metal by about 40 meV per Y atom), fcc Pd (ferromagnetic in r²SCAN, unlike the real metal; the moments lower that metal by about 10 meV per Pd atom) and trigonal Te.", "Our list of phases has no other structure of this formula, so none was compared."], "structure": {"cell": {"a": 4.076, "c": 12.27}, "sites": [["Y", "2g", 0, 0, 0.3341], ["Pd", "1c", 0.5, 0.5, 0], ["Pd", "2e", 0, 0.5, 0.5], ["Pd", "2h", 0.5, 0.5, 0.3299], ["Pd", "4i", 0, 0.5, 0.163], ["Te", "1a", 0, 0, 0]], "relaxed_in": "r²SCAN", "before_relaxation": {"source": "a calculated one from the Alexandria database", "space_group": "P4/mmm", "cell": {"a": 4.117, "c": 12.352}, "sites": [["Y", "2g", 0, 0, 0.3346], ["Pd", "1c", 0.5, 0.5, 0], ["Pd", "2e", 0, 0.5, 0.5], ["Pd", "2h", 0.5, 0.5, 0.3288], ["Pd", "4i", 0, 0.5, 0.1619], ["Te", "1a", 0, 0, 0]]}}, "values": {"formation_energy_eV_per_atom": -0.645, "energy_above_hull_meV_per_atom": 36, "cohesive_energy_eV_per_atom": 4.6, "band_gap_eV": 0.0, "states_at_fermi_level_per_eV_per_atom": 0.44, "unenhanced_sommerfeld_coefficient_mJ_per_K2_per_mol_of_atoms": 1.03, "density_g_per_cm3": 10.29, "volume_Å3_per_atom": 16.99, "magnetic_order": "none", "formation_energy_with_spin_orbit_eV_per_atom": -0.639, "band_gap_with_spin_orbit_eV": 0.0, "states_at_fermi_level_with_spin_orbit_per_eV_per_atom": 0.43, "dimensions_of_bonding": 3, "is_polar": false, "nearest_neighbours_Å": {"Pd–Pd": 2.86, "Pd–Te": 2.86, "Y–Pd": 2.88}, "neighbours": {"Y": "12 Pd (8 at 2.88 and 4 at 2.93 Å) [cuboctahedron]", "Pd1": "8 Pd at 2.86 Å and 4 Te at 2.88 Å", "Pd2": "4 Y at 2.88 Å and 8 Pd (4 at 2.88 and 4 at 2.92 Å) [cuboctahedron]", "Pd3": "4 Y at 2.88 Å and 8 Pd (4 at 2.89 and 4 at 2.92 Å) [cuboctahedron]", "Pd4": "8 Pd (2 at 2.86, 4 at 2.88 and 2 at 2.89 Å), 2 Te at 2.86 Å and 2 Y at 2.93 Å", "Te": "12 Pd (8 at 2.86 and 4 at 2.88 Å) [TePd₁₂ cuboctahedron]"}, "lowest_mixture_of_other_formulas": [{"formula": "YPd3", "space_group": "Pm-3m", "share_of_atoms": 0.667, "formation_energy_eV_per_atom": -0.883, "structure_is_from": "the Materials Project"}, {"formula": "Pd5Te", "space_group": "C2/m", "share_of_atoms": 0.214, "formation_energy_eV_per_atom": -0.208, "structure_is_by_analogy": true}, {"formula": "Pd3Te2", "space_group": "R32", "share_of_atoms": 0.119, "formation_energy_eV_per_atom": -0.398, "structure_is_from": "OQMD"}], "energy_above_that_mixture_meV_per_atom": 36}, "notes_on_the_results": {"notes": ["Through its 4 Te, Pd1 shares edges with 12 Pd, and corners with 20 Pd (Pd–Te–Pd 120 to 180°). Through its 2 Te, Pd4 shares edges with 3 Pd, and corners with 16 Pd (Pd–Te–Pd 61 to 180°). That count leaves out Y.", "No lower state came from starting with parallel spins."]}, "run_times": {"relaxation_and_ground_state": ["The learned potential PET-MAD, first guess at the structure, which DFT may not use (12 atoms): 9 s on 4 vCPUs (Intel Xeon).", "r²SCAN single point, 5 runs (12 atoms): from 17 s (144 k-points, light settings) to 29 s (432 k-points) on 4 vCPUs (Intel Xeon), summing to 1.8 min.", "r²SCAN relaxation (12 atoms, 243 k-points, 5 steps): 9 s on 16 vCPUs (Intel Xeon).", "r²SCAN single point with band energies (12 atoms, 256 k-points, bands at 130 k-points): 15 s on 16 vCPUs (Intel Xeon).", "r²SCAN single point with density of states (12 atoms, 147 k-points, 1,176-point k-mesh for the density of states): 13 s on 16 vCPUs (Intel Xeon).", "r²SCAN+SOC single point with density of states (12 atoms, 147 k-points, 1,176-point k-mesh for the density of states): 38 s on 16 vCPUs (Intel Xeon).", "Together these used 28 vCPU-minutes."]}}